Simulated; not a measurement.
{"formula": "CdScIO6", "space_group": "P-31c", "property": "band gap", "method": {"name": "HSE06, without phonons or spin–orbit coupling, but for the values that name the coupling", "program": "dft", "known_error": "In our tests on 31 oxides and halides of Zn, Cd, Ga, In, Ge, Sn or Sb, HSE06's gap was nearly always narrower than the measured one, by 0.55 eV on average."}, "notes": ["The change that spin–orbit coupling makes to the gap is from HSE06 made self-consistent with it."], "values": {"band_gap_eV": 3.66, "gap_type": "indirect", "valence_top_at": "M", "conduction_bottom_at": "Γ", "least_direct_gap_eV": 3.95, "least_direct_gap_at": "Γ", "band_gap_with_spin_orbit_eV": 3.66, "least_direct_gap_with_spin_orbit_eV": 3.95}, "structure": {"cell": {"a": 5.312, "c": 9.403}, "sites": [["Cd", "2b", 0, 0, 0], ["Sc", "2c", "1/3", "2/3", 0.25], ["I", "2d", "2/3", "1/3", 0.25], ["O", "12i", 0.0315, 0.3811, 0.6382]], "relaxed_in": "r²SCAN", "starting_structure": "a calculated one from the Alexandria database"}, "ground_state": {"method": "r²SCAN", "program": "dft", "energy_above_hull_meV_per_atom": 0, "band_gap_eV": 2.52, "band_gap_with_spin_orbit_eV": 2.53, "magnetic_order": "none"}, "run_times": {"this_property": ["HSE06 single point with band energies (18 atoms, 48 k-points, bands at 2 k-points): 29 s on 16 vCPUs (Intel Xeon).", "HSE06 single point (18 atoms, 32 k-points): 17 s on 16 vCPUs (Intel Xeon).", "HSE06+SOC single point (18 atoms, 32 k-points): 60 s on 16 vCPUs (AMD EPYC).", "Together these used 28 vCPU-minutes."]}}